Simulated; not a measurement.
{"formula": "Ta2AlC", "space_group": "P6_3/mmc", "property": "lattice thermal conductivity", "of": {"temperature_K": 600}, "method": {"name": "the phonons' Boltzmann equation with three-phonon, four-phonon and isotope scattering but none by electrons, and wave-like tunnelling between branches, on forces from r²SCAN", "program": "The DFT code, phono3py 4.13 and FourPhonon 1.3, with our own scripts for the force constants", "known_error": "In our test on six metals, against the lattice's part in published calculations that have the electrons' scattering, three came within 15% and three were about 2 to 4 times too high, and four carbides and nitrides that we checked for their high values were 4 to 9 times too high."}, "notes": ["The crystal is taken as perfectly ordered, and any mixing of its elements on one kind of site, as in a solid solution, would usually lower the conductivity, and greatly if their masses differ widely.", "The conductivity is a mean over directions, for the perfect lattice as it is at 0 K, whether or not that survives to this temperature.", "The force constants were fitted to the forces in 78 randomly displaced supercells, without the long-range forces of Born charges, which need a gap.", "In r²SCAN the crystal has no gap, or one of under 0.1 eV. Heat that electrons carry, which is most of a good metal's, is left out, and so is their scattering of phonons. In our test, InAs, InSb and black phosphorus, whose calculated gaps are under 0.1 eV, came within 13% of their measured conductivities. Cu, TiC and θ-TaN came within 15% of the lattice's part in published calculations that have that scattering, but W was 4 times as high. Al was about 2 to 3.5 times as high as published even without it. TiN, HfN, TaC and NbC, which were checked for their high values, were 4 to 9 times as high as published lattice parts.", "The strongest bonds set the cubic forces' share, which says little of a loosely held atom.", "The carriers' medians are weighted by the heat that each mode carries, and that of the free path needn't be the product of the other two. These medians follow whichever modes still carry the heat, so more scattering can raise them.", "The carriers' speed along a direction is only its part that way, and the figures that name no direction are of the mean.", "Branches are counted from the lowest at each wavevector.", "The phonons' mesh has 1,805 wavevectors, and a listed mode's share of the heat is that of all its equivalent wavevectors together. The modes nearest Γ also stand for the longer waves that the mesh misses, so their shares, and those of the lowest frequencies, depend on the mesh.", "The grains' walls are taken to scatter every phonon.", "The heat capacity and the diffusivity too are the vibrations' alone.", "The supercells' electrons are smeared by 0.2 eV, which weakens any anomaly that comes from the Fermi surface.", "Wavevectors q are in the reciprocal axes of the conventional cell.", "The values leave out spin–orbit coupling."], "caution": "Some of these results are doubtful; see the notes after them.", "values": {"conductivity_W_per_m_K": 18, "conductivity_by_axis_W_per_m_K": {"a": 22, "b": 22, "c": 9.7}, "isotopically_pure_conductivity_W_per_m_K": 18, "conductivity_in_100_nm_grains_W_per_m_K": 11, "lattice_thermal_diffusivity_mm2_per_s": 6.5, "isochoric_heat_capacity_MJ_per_m3_K": 2.73, "heat_carriers": {"median_free_path_nm": 45, "median_speed_km_per_s": 2.4, "median_lifetime_ps": 19, "percent_of_heat_capacity_that_carries_half_the_heat": 4.2}, "heat_carriers_along_the_best_direction": {"median_speed_km_per_s": 1.9, "median_lifetime_ps": 19, "percent_of_heat_capacity_that_carries_half_the_heat": 2.8}, "heat_carriers_along_the_worst_direction": {"median_speed_km_per_s": 2.1, "median_lifetime_ps": 23, "percent_of_heat_capacity_that_carries_half_the_heat": 0.49}, "frequency_below_which_heat_is_carried_cm-1": {"50%": 109, "90%": 171}, "percent_of_heat_by_frequency_cm-1": {"0 to 40": 13, "40 to 60": 9, "60 to 80": 11, "80 to 100": 10, "100 to 120": 15, "120 to 140": 14, "140 to 160": 11, "160 to 180": 9, "180 to 200": 3, "over 200": 3}, "percent_of_heat_by_branch": {"1": 13, "2": 15, "3": 17, "4": 8, "5": 12, "6": 8, "7 to 24": 28}, "modes_that_carry_the_most_heat": [{"branch": 3, "at": "q = (1/19, 0, 0)", "equivalent_wavevectors": 6, "frequency_cm-1": 36, "speed_km_per_s": 5.3, "lifetime_ps": 84, "percent_of_heat": 3.2}, {"branch": 3, "at": "q = (1/19, 0, 1/5)", "equivalent_wavevectors": 12, "frequency_cm-1": 46, "speed_km_per_s": 5.3, "lifetime_ps": 33, "percent_of_heat": 2.0}, {"branch": 1, "at": "q = (1/19, 0, 1/5)", "equivalent_wavevectors": 12, "frequency_cm-1": 26, "speed_km_per_s": 3.1, "lifetime_ps": 96, "percent_of_heat": 2.0}, {"branch": 2, "at": "q = (1/19, 0, 1/5)", "equivalent_wavevectors": 12, "frequency_cm-1": 27, "speed_km_per_s": 3.3, "lifetime_ps": 64, "percent_of_heat": 1.6}, {"branch": 3, "at": "q = (0, 0, 1/5)", "equivalent_wavevectors": 2, "frequency_cm-1": 26, "speed_km_per_s": 5.4, "lifetime_ps": 140, "percent_of_heat": 1.3}, {"branch": 5, "at": "q = (2/19, 1/19, 1/5)", "equivalent_wavevectors": 24, "frequency_cm-1": 92, "speed_km_per_s": 4.2, "lifetime_ps": 20, "percent_of_heat": 1.1}, {"branch": 2, "at": "q = (1/19, 0, 0)", "equivalent_wavevectors": 6, "frequency_cm-1": 24, "speed_km_per_s": 3.6, "lifetime_ps": 60, "percent_of_heat": 1.1}, {"branch": 1, "at": "q = (1/19, 0, 2/5)", "equivalent_wavevectors": 12, "frequency_cm-1": 37, "speed_km_per_s": 3.1, "lifetime_ps": 63, "percent_of_heat": 1.1}], "heat_capacity_weighted_anharmonic_linewidth_percent_of_frequency": 1.0, "cubic_forces_at_classical_thermal_displacements_percent_of_harmonic": 17, "four_phonon_percent_of_heat_carrying_phonons_scattering": 11, "tunnelling_percent_of_conductivity": 0}, "structure": {"cell": {"a": 3.075, "c": 13.931}, "sites": [["Ta", "4f", "1/3", "2/3", 0.5904], ["Al", "2c", "1/3", "2/3", 0.25], ["C", "2a", 0, 0, 0]], "relaxed_in": "r²SCAN", "starting_structure": "a calculated one from the Materials Project"}, "ground_state": {"method": "r²SCAN", "program": "dft", "energy_above_hull_meV_per_atom": 5, "magnetic_order": "none"}, "notes_on_the_results": {"notes": ["Its phonons live so long that scattering by electrons, which is left out, may well dominate. So the conductivity may be several times too high, and fall too fast with temperature.", "The conductivity would be 16% higher without four-phonon scattering, and 4% lower in the relaxation-time approximation.", "Our own correction for the longest sound waves, which phono3py's mesh samples poorly, gives 6% of the conductivity.", "A separate calculation of its harmonic spectrum, by frozen waves, found no imaginary mode at its own wavevectors."]}, "run_times": {"this_property": ["Drawing of randomly displaced supercells: 1 s on 4 vCPUs (Intel Xeon).", "r²SCAN single point, 82 runs: from 6 s (24 atoms, 50 k-points) to 54 s (40 atoms, 105 k-points) on 16 vCPUs, summing to 26 min.", "phono3py and FourPhonon, phonon Boltzmann transport with three-phonon scattering and randomly sampled four-phonon processes, after a fit of force constants to given forces (8 atoms, 1,805 three-phonon q-points): 4.2 min on 16 vCPUs (AMD EPYC).", "Together these used 8.0 vCPU-hours."]}}